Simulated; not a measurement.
{"formula": "Zr4GaSb", "space_group": "P4/mcc", "property": "plasma frequency and Fermi velocity", "method": {"name": "r²SCAN", "program": "The DFT code and BoltzTraP2 26.3.1", "known_error": "In our tests on 28 metals, its plasma frequencies missed the measured ones by 13% in the median and were mostly too high, most of all in the magnets Fe and FeSn, at 1.7 and 2.6 times the measured."}, "notes": ["BoltzTraP2 interpolated the bands from 1320 irreducible k-points. The sums over the Fermi surface are at 300 K, without spin–orbit coupling. The plasma frequency is Drude's, unscreened. All electrons are taken to have one mean free path λ, which isn't calculated. Correlations that make electrons heavier are left out."], "structure": {"cell": {"a": 6.777, "c": 5.635}, "sites": [["Zr", "8m", 0.1445, 0.3386, 0], ["Ga", "2a", 0, 0, 0.25], ["Sb", "2c", 0.5, 0.5, 0.25]], "relaxed_in": "r²SCAN", "starting_structure": "a calculated one from the Alexandria database"}, "values": {"plasma_frequency_eV": 2.93, "rms_fermi_velocity_1e5_m_per_s": 3.83, "resistivity_times_mean_free_path_1e-16_ohm_m2": 24.1, "lowest_plasma_frequency_eV": 2.43, "highest_plasma_frequency_eV": 3.73, "resistivity_times_mean_free_path_along_best_axis_1e-16_ohm_m2": 16.6, "resistivity_times_mean_free_path_along_worst_axis_1e-16_ohm_m2": 31.1}, "ground_state": {"method": "r²SCAN", "program": "dft", "energy_above_hull_meV_per_atom": 81, "magnetic_order": "none"}, "notes_on_the_results": {"notes": ["The plasma frequency is 2.43 eV in the ab plane and 3.73 along c, with a root mean square of 2.93. On their own k-mesh, these sums have 0.48 states per eV and atom at the Fermi level.", "The resistivity times λ is 31.1 × 10⁻¹⁶ Ω m² in the ab plane and 16.6 along c, with a harmonic mean of 24.1."]}, "run_times": {"this_property": ["r²SCAN single point with band energies (12 atoms, 160 k-points, bands at 42 k-points): 26 s on 4 vCPUs (Intel Xeon).", "r²SCAN single point with band energies, 8 runs (12 atoms, 160 k-points): from 15 s (bands at 90 k-points) to 86 s (bands at 1,320 k-points) on 16 vCPUs (Intel Xeon), summing to 5.0 min.", "BoltzTraP2, band interpolation and Boltzmann transport, 5 runs (12 atoms, 10 bands): from 3 s (42 irreducible k-points) to 14 s (1,320 irreducible k-points) on 4 vCPUs (Intel Xeon), summing to 29 s.", "Together these used 84 vCPU-minutes."]}}